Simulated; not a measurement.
{"formula": "AgNbS4", "space_group": "P1", "property": "relaxed structure and formation energy", "method": {"name": "r²SCAN", "program": "dft", "known_error": "On compounds other than oxides and halides in our tests, it missed measured formation enthalpies by 0.06 eV per atom and volumes by 1.6% on average. Its competing phases and elements may have used any of our builds. Put on one zero, their energies agreed within 0.13 meV per atom in nine of ten, but about one magnetic run in fifty ended in another state."}, "notes": ["The hull is built from a list of measured and predicted phases of these elements, in the same method. Most of those were relaxed by a learned potential and then loosely by DFT, which in a few left the potential's cell as it was.", "In our tests the cohesive energies of 22 transition metals missed by 0.4 eV per atom on average, and a compound carries its elements' errors in proportion.", "A label such as Ag1 counts that element's sites, in the structure's order.", "The formation energy is relative to fcc Ag, bcc Nb and orthorhombic S₈.", "Our list of phases has no other structure of this formula, so none was compared.", "r²SCAN puts Cu's and Ag's filled d levels too high, so such a compound's gap is typically 0.6 to 1.1 eV too narrow, and can close."], "caution": "Some of these results are doubtful; see the notes after them.", "values": {"formation_energy_eV_per_atom": -0.605, "energy_above_hull_meV_per_atom": 71, "cohesive_energy_eV_per_atom": 4.12, "band_gap_eV": 1.41, "gap_is_direct": false, "least_direct_gap_eV": 1.44, "density_g_per_cm3": 3.91, "volume_Å3_per_atom": 23.29, "magnetic_order": "none", "dimensions_of_bonding": 3, "is_polar": true, "nearest_neighbours_Å": {"S–S": 2.04, "Ag–S": 2.41, "Nb–S": 2.52}, "neighbours": {"Ag1": "5 S at 2.42 to 3.39 Å [1 more S at 3.63 Å]", "Ag2": "6 S (3 at 2.41 to 2.72 and 3 at 3.13 to 3.34 Å) [1 more S at 3.81 Å]", "Nb1 and Nb2": "8 S at 2.52 to 2.61 Å and 1 Nb at 2.87 Å", "S1 and S2": "2 Ag at 2.41 to 2.48 Å and 2 Nb at 2.52 to 2.54 Å", "S3, S4 and S5": "1 S at 2.04 to 2.05 Å, 2 Nb at 2.57 to 2.61 Å and 1 Ag at 3.25 to 3.39 Å", "S6": "1 S at 2.05 Å and 2 Nb at 2.59 Å", "S7": "1 S at 2.07 Å, 2 Nb at 2.52 and 2.53 Å and 2 Ag at 2.71 and 3.13 Å", "S8": "1 S at 2.07 Å, 2 Nb at 2.54 Å and 2 Ag at 2.72 and 3.03 Å"}, "shortest_distances_of_other_pairs_Å": {"Ag–Nb": 3.75, "Ag–Ag": 3.79}, "lowest_mixture_of_other_formulas": [{"formula": "NbS4", "space_group": "C2/c", "share_of_atoms": 0.556, "formation_energy_eV_per_atom": -0.766, "structure_is_by_analogy": true}, {"formula": "Ag3NbS4", "space_group": "P-43m", "share_of_atoms": 0.444, "formation_energy_eV_per_atom": -0.563, "structure_is_by_analogy": true}], "energy_above_that_mixture_meV_per_atom": 71}, "structure": {"cell": {"a": 6.324, "b": 7.173, "c": 7.199, "alpha": 118.23, "beta": 96.92, "gamma": 97.14}, "sites": [["Ag", "1a", 0, 0, 0], ["Ag", "1a", 0.0369, 0.4321, 0.5936], ["Nb", "1a", 0.1982, 0.7359, 0.3118], ["Nb", "1a", 0.7445, 0.7332, 0.3103], ["S", "1a", 0.0212, 0.0507, 0.3675], ["S", "1a", 0.0181, 0.787, 0.625], ["S", "1a", 0.3988, 0.5151, 0.0171], ["S", "1a", 0.4566, 0.8335, 0.1013], ["S", "1a", 0.4838, 0.63, 0.5108], ["S", "1a", 0.5439, 0.9539, 0.6115], ["S", "1a", 0.9048, 0.3979, 0.1443], ["S", "1a", 0.9015, 0.5619, 0.9726]], "relaxed_in": "r²SCAN", "before_relaxation": {"source": "a calculated one from the Alexandria database", "space_group": "P1", "cell": {"a": 6.366, "b": 7.292, "c": 7.321, "alpha": 118.47, "beta": 90.93, "gamma": 90.9}, "sites": [["Ag", "1a", 0, 0, 0], ["Ag", "1a", 0.0027, 0.4347, 0.5743], ["Nb", "1a", 0.2251, 0.7522, 0.3183], ["Nb", "1a", 0.7673, 0.7517, 0.3181], ["S", "1a", 0.0021, 0.0575, 0.3654], ["S", "1a", 0.0022, 0.7949, 0.6219], ["S", "1a", 0.487, 0.5412, 0.0353], ["S", "1a", 0.494, 0.8489, 0.1107], ["S", "1a", 0.4981, 0.6504, 0.5159], ["S", "1a", 0.5057, 0.9638, 0.6091], ["S", "1a", 0.9882, 0.427, 0.1629], ["S", "1a", 0.9876, 0.5918, 0.9928]]}}, "notes_on_the_results": {"notes": ["DFT reaches this structure both by itself and after a learned potential has taken the relaxation's first steps. No distortion of lower symmetry was looked for, except any that an order of spins or orbitals brings, so the crystal may be unstable against one.", "The crystal's relaxation moved far from the starting structure.", "Through its 5 S, Ag1 shares a face with 1 Nb, edges with 2 Ag and 1 Nb, and corners with 5 Nb. Through its 6 S, Ag2 shares a face with 1 Nb, edges with 2 Ag and 2 Nb, and corners with 5 Nb. Through its 8 S, Nb1 shares faces with 2 Ag and 2 Nb, an edge with 1 Ag, and corners with 3 Ag. Through its 8 S, Nb2 shares faces with 2 Nb, edges with 2 Ag, and corners with 7 Ag.", "No moments survive from a start with parallel spins.", "The band gap is indirect, from a point near k = (0.48, −0.12, 0.13) to a point near k = (0.48, 0.27, −0.32). At their nearest, the two edges' k-points lie 0.18 Å⁻¹ apart. The least direct gap lies at a point near k = (−0.53, 0.26, 0.2). Here k is in the reciprocal axes of the conventional cell."]}, "run_times": {"relaxation_and_ground_state": ["The learned potential PET-MAD, first guess at the structure, which DFT may not use (12 atoms): 16 s on 4 vCPUs (AMD EPYC).", "r²SCAN single point, 2 runs (12 atoms, 36 k-points, spin-polarised): 21 s each on 4 vCPUs (AMD EPYC).", "r²SCAN single point (12 atoms, 150 k-points): 12 s on 16 vCPUs (AMD EPYC).", "r²SCAN relaxation, 3 runs (12 atoms): from 9 s (36 k-points, 5 steps) to 13 s (3×3×3 k-mesh, 9 steps) on 16 vCPUs (AMD EPYC), summing to 34 s.", "r²SCAN single point with band energies, 3 runs (12 atoms, 36 k-points): from 13 s (bands at 90 k-points) to 18 s (bands at 156 k-points) on 16 vCPUs (AMD EPYC), summing to 45 s.", "Together these used 28 vCPU-minutes."]}}